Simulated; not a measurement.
{"material": "amorphous Ta₆₈B₃₂", "nominal_atomic_percent": {"B": 32.0, "Ta": 68.0}, "how_its_cells_were_made": "The learned potential PET-MAD-S 1.6 cooled 6 melts of about 100 atoms (starting temperature 4500 K) at 120 K/ps, with its pressure corrected to DFT's, to 45% of their starting temperature, and then to 300 K in a few ps. VASP, in r²SCAN at one k-point, without spin, then relaxed each glass's atoms and volume at 0 K. So fast a quench leaves more disorder than a real glass has, and the composition may really crystallise or unmix.", "cell": "Number 6 of 6. One cell's values scatter about the glass's.", "atoms_in_the_cell": {"B": 32, "Ta": 68}, "structure": {"method": "A learned potential's quench, relaxed in r²SCAN by VASP.", "cubic_cell_side_angstrom": 11.306, "positions_angstrom": {"B": [[2.69, 9.13, 1.73], [1.35, 3.48, 0.41], [8.01, 0.0, 5.04], [11.15, 8.46, 3.77], [5.1, 7.81, 8.98], [8.17, 2.98, 11.12], [9.7, 3.07, 4.99], [3.97, 6.8, 5.19], [10.65, 0.64, 1.26], [1.91, 1.58, 7.21], [2.62, 10.3, 9.94], [6.88, 3.09, 10.03], [1.99, 9.39, 0.05], [0.68, 0.29, 3.66], [6.59, 4.66, 3.47], [2.74, 5.71, 9.88], [10.64, 10.64, 9.12], [4.13, 4.5, 1.2], [10.79, 4.22, 9.13], [10.15, 8.92, 5.34], [2.71, 4.65, 11.27], [5.77, 10.23, 0.31], [8.23, 5.39, 6.82], [3.39, 1.15, 2.55], [7.51, 0.18, 3.32], [0.05, 3.9, 1.64], [7.34, 10.72, 10.95], [6.58, 8.61, 8.35], [4.49, 8.14, 4.26], [8.56, 9.66, 5.28], [4.17, 0.93, 4.02], [1.33, 3.12, 6.54]], "Ta": [[9.8, 10.75, 6.88], [6.8, 8.19, 10.69], [11.17, 1.42, 5.64], [6.51, 9.47, 4.27], [7.76, 5.32, 10.74], [1.07, 6.01, 8.17], [2.15, 4.72, 2.27], [11.22, 6.81, 5.43], [1.83, 3.55, 9.24], [0.23, 5.42, 11.05], [2.83, 8.09, 9.28], [8.7, 9.19, 9.06], [3.81, 11.25, 6.57], [3.94, 5.94, 7.73], [2.44, 8.06, 6.38], [8.93, 7.85, 3.62], [3.78, 2.97, 6.91], [1.26, 1.79, 1.99], [2.19, 7.66, 3.55], [5.59, 0.64, 2.27], [0.34, 3.99, 4.16], [6.66, 6.25, 8.28], [2.31, 7.14, 0.71], [9.0, 4.43, 1.75], [8.39, 0.84, 9.34], [5.82, 1.22, 10.81], [7.0, 10.55, 7.04], [4.47, 3.14, 3.41], [8.45, 1.93, 6.47], [4.87, 6.27, 11.05], [3.36, 10.24, 3.68], [5.89, 1.13, 5.26], [6.23, 3.64, 1.17], [10.47, 2.66, 11.14], [3.53, 10.94, 0.64], [9.67, 10.42, 0.05], [9.69, 10.65, 3.55], [8.24, 1.17, 1.23], [6.24, 4.04, 6.09], [4.82, 3.91, 9.59], [7.07, 6.63, 1.97], [8.8, 5.1, 4.56], [7.54, 2.56, 3.69], [4.86, 8.54, 1.74], [0.6, 9.77, 1.93], [5.02, 10.18, 9.33], [1.42, 10.66, 7.96], [9.38, 7.43, 0.55], [8.29, 7.88, 6.56], [11.12, 8.46, 7.6], [0.89, 0.36, 10.74], [6.35, 6.57, 5.08], [3.35, 1.16, 9.23], [9.62, 6.4, 8.84], [3.5, 2.43, 0.56], [7.55, 9.61, 1.74], [2.3, 1.8, 4.71], [0.92, 9.98, 5.13], [11.02, 1.8, 8.41], [6.0, 1.77, 8.09], [11.13, 6.36, 2.51], [0.14, 8.54, 10.32], [5.07, 8.54, 6.68], [8.45, 3.7, 8.57], [4.56, 5.94, 3.03], [10.54, 4.24, 6.79], [2.52, 5.02, 5.4], [10.14, 2.15, 2.98]]}}, "density": {"method": "The volume that VASP's r²SCAN gave after the learned potential's quench.", "known_error": "Against 31 measured amorphous metals it was 3% high on average, and its root-mean-square error in a change was 9%.", "g_per_cm3": 14.5}, "resistivity": {"method": "Calculated by the Kubo–Greenwood formula, in r²SCAN without spin, by our plane-wave PAW DFT code, at 500 eV on a shifted 3×3×3 mesh. The formula's delta function is broadened to a half-width of 0.1 eV at 1/e of its height. The conductivity is averaged over the axes. The structure is VASP's relaxed one, with no thermal motion, so the temperature enters only by the Fermi function. Spin–orbit coupling, localisation beyond the cell, and a real sample's impurities, voids and surfaces are left out.", "known_error": "It narrowly missed our bar on 93 measured amorphous metals with under 40% of Mn, Fe and Co. It was about 10% low on average, and the root-mean-square error of the logarithm was 26% (32% among films), against 53% for one constant. By a split made afterwards, the 71 that are based on transition metals give 21% against 28%, with 83% of clearly different pairs in the right order, where our bar is 85%. All ten that measure over 300 µΩ cm came out at 0.4 to 0.7 of that. Only one of the 93 held nitrogen, and none was a boride or phosphide of an early transition metal.", "cautions": ["Some of these results are doubtful; see the notes after them."], "at_300_k_microohm_cm": 188.0, "at_other_broadenings_microohm_cm": {"0.05 eV": 186.0, "0.2 eV": 181.0, "0.4 eV": 174.0}, "notes_on_the_results": {"cautions": ["In this cell, the program found no broadening at which the conductivity is level at 300 K.", "Among the checked alloys that were calculated at 100 to 200 µΩ cm, one constant did as well as this method (22%), so a small difference from another such alloy may not be real."]}}, "density_of_states": {"method": "Our sums over the same levels, in r²SCAN without spin, by our plane-wave PAW DFT code, each broadened by exp(−x²/s²) with s = 0.15 eV, and counting both spins.", "known_error": "It wasn't checked against measurements. A measured Sommerfeld coefficient is larger than the bare one, by the electrons' coupling to vibrations and spins.", "at_the_fermi_level_per_ev_and_atom": 0.54}, "run_times": ["r²SCAN ground state and Kubo–Greenwood sums in our DFT code (100 atoms): 186 s on 16 vCPUs (AMD EPYC)."]}